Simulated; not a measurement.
{"formula": "SrAl2TeO6", "space_group": "C2/c", "property": "orbital make-up of the electronic states", "method": {"name": "r²SCAN, with Löwdin's projections of the states", "program": "our DFT code", "known_error": "In our tests on 61 crystals, our DFT code and VASP agreed within 0.05 eV on a centre and 1 point on a share nine times in ten, but another choice of orbitals often changes a share by 10 to 60% of itself, and typically moves a centre by 0.1 eV, or by 0.3 for an early metal's d and 0.7 for a metal's p."}, "notes": ["Our DFT code projects the states on free atoms' orbitals, made orthogonal by Löwdin's method, and our own script averages over energy, so counts and shares are approximate.", "A shell's centre is the mean energy of the middle 80% of its filled states, over all its element's atoms, and its marks are the means around their 10% and 90% points. Its count includes its share of the bonds, so a formally empty shell has one too.", "What a shell has below the lowest energy that is counted, as in the 2s bands of N, O and F, is left out, so its count can be short.", "Energies are from the valence-band top, and states are counted down to −12 eV, or −17 for Te 5s. A shell may have gaps between its marks, so its centre is a mean and needn't be a level. Weight in a distant band can pull a mark far out, and the centre too.", "The shares of the highest filled and the lowest empty state are means over any states that are degenerate with them. Those within 0.3 eV can differ, since a flatter band nearby can outweigh that state.", "The rest of the states lies in shells that aren't named, such as most elements' outer s, or in no orbital, as between the atoms. Most metals' empty p shells aren't projected on, so their neighbours' counts and shares take in part of that weight.", "The empty d shell of Sr is projected on for the shares, and not for the counts.", "The d shell of Sr is wide enough to take in part of the neighbours' states, so its weight in the filled states can be too high.", "These states are calculated without spin–orbit coupling, which would split Te 5p.", "The remaining notes are on the crystal's structure and ground state.", "The gap in r²SCAN is typically 20 to 30% too narrow, by our tests."], "values": {"filled_shells": {"Al 3p": {"electrons_per_atom": 0.7, "centre_eV": -3.75, "lower_mark_eV": -5.7, "upper_mark_eV": -1.9}, "Te 5s": {"electrons_per_atom": 1.4, "centre_eV": -8.24, "lower_mark_eV": -10.4, "upper_mark_eV": -0.2}, "Te 5p": {"electrons_per_atom": 1.8, "centre_eV": -4.81, "lower_mark_eV": -6.4, "upper_mark_eV": -1.1}, "O 2p": {"electrons_per_atom": 5.2, "centre_eV": -2.77, "lower_mark_eV": -5.6, "upper_mark_eV": -1.1}}, "shares_within_0.3_eV_of_the_valence_band_top_percent": {"O 2p": 73, "Te 5s": 12, "Te 5p": 9, "Al 3p": 1, "Sr 4d": 1, "the rest": 4}, "shares_within_0.3_eV_of_the_conduction_band_bottom_percent": {"Te 5p": 53, "O 2p": 22, "Al 3p": 5, "Sr 4d": 3, "the rest": 18}, "shares_of_the_highest_filled_state_percent": {"O 2p": 76, "Te 5s": 11, "Te 5p": 7, "Al 3p": 2, "the rest": 5}, "shares_of_the_lowest_empty_state_percent": {"Te 5p": 51, "O 2p": 21, "Al 3p": 4, "Sr 4d": 1, "the rest": 23}}, "structure": {"cell": {"a": 10.398, "b": 9.767, "c": 5.727, "beta": 106.48}, "sites": [["Sr", "4e", 0, 0.158, 0.25], ["Al", "8f", 0.2162, 0.0935, 0.7994], ["Te", "4e", 0, 0.6308, 0.25], ["O", "8f", 0.115, 0.2388, 0.6688], ["O", "8f", 0.1169, 0.3524, 0.1063], ["O", "8f", 0.1682, 0.0147, 0.0392]], "relaxed_in": "r²SCAN", "starting_structure": "a calculated one from the Alexandria database"}, "ground_state": {"method": "r²SCAN", "program": "our DFT code", "energy_above_hull_meV_per_atom": 50, "magnetic_order": "none"}, "run_times": {"this_property": ["Our DFT code, r²SCAN single point with density of states, 2 runs (20 atoms, 80 k-points, 640-point k-mesh for the density of states): 30 to 31 s each on 16 vCPUs (AMD EPYC).", "Of these, the runs added for the analysis of the shells (methods run: r²SCAN) used 8.0 vCPU-minutes.", "Of these, the runs added for the analysis of the band edges (methods run: r²SCAN) used 8.3 vCPU-minutes.", "A calculation may also rest on runs that weren't added for it."]}}